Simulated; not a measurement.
{"formula": "Zn2Mn(PO4)2", "space_group": "P-1", "property": "relaxed structure and formation energy", "method": {"name": "r²SCAN+U (U = 1.7 eV on Mn)", "program": "dft", "known_error": "On oxides and halides with a U in our tests, it missed measured formation enthalpies by 0.03 eV per atom and volumes by 1% on average. Its competing phases and elements may have used any of our builds. Put on one zero, their energies agreed within 0.13 meV per atom in nine of ten, but about one magnetic run in fifty ended in another state."}, "notes": ["A learned potential took the relaxation's first steps, and DFT finished it. No distortion of lower symmetry was looked for, except any that an order of spins or orbitals brings, so the crystal may be unstable against one.", "The hull is built from a list of measured and predicted phases of these elements, in the same method. Most of those were relaxed by a learned potential and then loosely by DFT, which in a few left the potential's cell as it was.", "The energies of the metals with a U, and of O₂, F₂ and Cl₂, each have a shift that is fitted to measured formation enthalpies.", "A label such as O1 counts that element's sites, in the structure's order.", "The formation energy is relative to hcp Zn, Mn's fitted energy, black P (measured enthalpies usually start from red P or else from white P, which lies higher) and O₂'s fitted energy.", "In our tests on oxides of divalent Mn or Ni, the gap in r²SCAN with a U was mostly too narrow, by up to 1.8 eV.", "r²SCAN+U can choose the wrong magnetic order, or give one to a crystal that really has none."], "caution": "Some of these results are doubtful; see the notes after them.", "structure": {"cell": {"a": 5.065, "b": 5.165, "c": 6.468, "alpha": 74.22, "beta": 86.49, "gamma": 65.99}, "sites": [["Zn", "2i", 0.2901, 0.2442, 0.3104], ["Mn", "1a", 0, 0, 0], ["P", "2i", 0.349, 0.3757, 0.7754], ["O", "2i", 0.1257, 0.6888, 0.6789], ["O", "2i", 0.2474, 0.2355, 0.9898], ["O", "2i", 0.3541, 0.6176, 0.1879], ["O", "2i", 0.3884, 0.1721, 0.6278]], "relaxed_in": "r²SCAN+U (U = 1.7 eV on Mn)", "before_relaxation": {"source": "a calculated one from the Open Quantum Materials Database", "space_group": "P-1", "cell": {"a": 4.974, "b": 5.224, "c": 6.442, "alpha": 73.34, "beta": 84.84, "gamma": 66.76}, "sites": [["Zn", "2i", 0.2831, 0.25, 0.3178], ["Mn", "1a", 0, 0, 0], ["P", "2i", 0.3543, 0.3671, 0.7754], ["O", "2i", 0.1431, 0.6777, 0.6685], ["O", "2i", 0.2452, 0.2397, 0.9986], ["O", "2i", 0.3385, 0.6313, 0.1961], ["O", "2i", 0.378, 0.1558, 0.6385]]}}, "values": {"formation_energy_eV_per_atom": -2.281, "energy_above_hull_meV_per_atom": 20, "band_gap_eV": 3.18, "gap_is_direct": false, "least_direct_gap_eV": 3.25, "density_g_per_cm3": 4.2, "volume_Å3_per_atom": 11.42, "magnetic_order": "ferromagnetic", "kind_of_order_is_decided_in_this_method": false, "net_moment_μB_per_formula_unit": 5.0, "dimensions_of_bonding": 3, "is_polar": false, "nearest_neighbours_Å": {"P–O": 1.53, "Zn–O": 1.99, "Mn–O": 2.06}, "neighbours": {"Zn": "5 O at 1.99 to 2.11 Å [ZnO₅ trigonal bipyramid]", "Mn": "6 O (2 at 2.06, 2 at 2.16 and 2 at 2.85 Å) [2 more O at 3.18 Å]", "P": "4 O (1 at 1.53, 1 at 1.54 and 2 at 1.55 Å)", "O1": "1 P at 1.53 Å, 1 Zn at 1.99 Å (P–O–Zn 117°) and 1 Mn at 2.85 Å", "O2 and O3": "1 P at 1.54 to 1.55 Å, 1 Mn at 2.06 to 2.16 Å and 1 Zn at 2.02 to 2.11 Å", "O4": "1 P at 1.55 Å and 2 Zn at 2.04 and 2.05 Å"}, "shortest_distances_of_other_pairs_Å": {"Zn–Zn": 3.13, "Mn–P": 3.15, "Zn–Mn": 3.32}, "lowest_mixture_of_other_formulas": [{"formula": "Zn9Mn3(PO4)8", "space_group": "P-1", "share_of_atoms": 0.889, "formation_energy_eV_per_atom": -2.281, "structure_is_from": "the Materials Project"}, {"formula": "Mn3(PO4)2", "space_group": "P2_1/c", "share_of_atoms": 0.111, "formation_energy_eV_per_atom": -2.431, "structure_is_from": "the Materials Project"}], "energy_above_that_mixture_meV_per_atom": 17}, "notes_on_the_results": {"notes": ["The lowest orders that were compared lie within 1 meV per magnetic atom of each other, so in this method the crystal would order only below about 10 K, if at all, unless other pairs of spins couple more strongly.", "Through its 5 O, Zn shares edges with 1 Zn and 1 Mn, and corners with 1 Mn and 5 P. Through its 6 O, Mn shares edges with 2 Zn, and corners with 2 Zn and 6 P. Through its 4 O, P shares corners with 5 Zn and 3 Mn.", "The crystal lies 20 meV per atom above another structure of this formula, one built by analogy with a form of Mg₂MnP₂O₈, in space group P2_1/c. That structure has a formation energy of −2.301 eV per atom and 12.6 Å³ per atom, and is listed with 26 atoms in its primitive cell. On its own mesh of k-points, that structure's gap is 3.3 eV in r²SCAN+U (a full calculation may find another magnetic order, and a gap that differs by about 1 eV).", "The magnetic order is undecided, since the lowest states are too close to rank with confidence.", "The gap depends on the order: in r²SCAN+U and on the same k-points, another state, with opposed spins and no net moment, has a gap that is 0.08 eV wider.", "Occupations of the d shells' natural orbitals, out of 1 for each spin, with U = 1.7 eV on Mn: Mn, majority 1.00 × 3, 0.99, 0.98 and minority 0.11, 0.04, 0.03, 0.02 × 2.", "The band gap is indirect, from a point near k = (0.36, 0.13, −0.43) to Γ. Both edges of the gap belong to the majority spin. The least direct gap within one spin lies at Γ. Here k is in the reciprocal axes of the conventional cell."]}, "run_times": {"relaxation_and_ground_state": ["The learned potential PET-OMat, first guess at the structure, which DFT may not use (13 atoms): 18 s on 4 vCPUs (Intel Xeon).", "r²SCAN+U single point, 6 runs (13 atoms, spin-polarised): from 12 s (72 k-points, light settings) to 18 s (75 k-points) on 4 vCPUs (AMD EPYC), summing to 86 s.", "r²SCAN+U single point, 10 runs (spin-polarised): from 7 s (26 atoms, 36 k-points, light settings) to 33 s (26 atoms, 160 k-points) on 16 vCPUs (AMD EPYC), summing to 2.0 min.", "r²SCAN+U relaxation (13 atoms, 75 k-points, spin-polarised, 7 steps): 16 s on 16 vCPUs (AMD EPYC).", "r²SCAN+U single point with band energies, 2 runs (13 atoms, 320 k-points, spin-polarised): 17 s (bands at 197 k-points) and 20 s (bands at 22 k-points) on 16 vCPUs (AMD EPYC).", "Together these used 54 vCPU-minutes."]}}